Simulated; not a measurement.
{"formula": "Sc3TiCo2", "space_group": "Cmcm", "property": "Bader charges", "method": {"name": "r²SCAN, with Bader's analysis of the density", "program": "our DFT code", "known_error": "In our tests on over 100 crystals, our DFT code's and VASP's mean charges of an element differed by 0.01 e in the median, and by about 0.3 e at most, in perchlorates, where our DFT code's match a calculation with all the electrons."}, "notes": ["A Bader charge is not an oxidation state: in a salt it's usually smaller, and in an alloy it also counts how the atoms share the space.", "Our own script averages the atoms' charges, and gives any maximum of the density on a bond between two like atoms of a non-metal or metalloid to those atoms.", "Electrons between the atoms, as in an electride, count as an atom's unless the density has a maximum there.", "The remaining notes are on the crystal's structure and ground state.", "r²SCAN puts the magnetic metals Cr, Fe and Co too low in energy beside many of their compounds, so one that has been made can seem unstable, most of all where that element is among its competing phases.", "r²SCAN can give a metal moments that are too large, or that the real one lacks, and can choose the wrong order."], "values": {"mean_charges_e": {"Sc": 1.22, "Ti": 0.73, "Co": -2.19}, "mean_basin_volumes_Å3": {"Sc": 13.5, "Ti": 15.7, "Co": 24.8}}, "structure": {"cell": {"a": 8.635, "b": 8.838, "c": 5.549}, "sites": [["Sc", "4c", 0, 0.0809, 0.25], ["Sc", "8g", 0.1799, 0.7529, 0.25], ["Ti", "4c", 0, 0.4391, 0.25], ["Co", "8e", 0.2648, 0, 0]], "relaxed_in": "r²SCAN", "starting_structure": "a calculated one from the Alexandria database"}, "ground_state": {"method": "r²SCAN", "program": "our DFT code", "energy_above_hull_meV_per_atom": 117, "magnetic_order": "ferrimagnetic"}, "run_times": {"this_property": ["Our DFT code, r²SCAN single point with Bader charges (12 atoms, 448 k-points, spin-polarised): 57 s on 16 vCPUs (AMD EPYC)."]}}